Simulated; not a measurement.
{"formula": "Na2PbHfTe4", "space_group": "P2/m", "property": "refractive index and optical absorption", "method": {"name": "r²SCAN+rVV10 by independent particles, moved to HSE06's gap, without excitons, local fields, phonons or spin–orbit coupling", "program": "dft", "known_error": "In our tests on 54 crystals with direct gaps over 1.2 eV, it missed the refractive index measured below the gap by 3% on average, while Abbe numbers were about a quarter too high, and absorption near the edge was often only half the measured."}, "notes": ["If p, d or f levels of Pb and Te form a band edge, spin–orbit coupling mixes them, which can brighten a weak or forbidden transition, though not one that parity forbids, and can shrink the spread between polarisations.", "Coordinates of k are in the reciprocal axes of the conventional cell.", "The remaining notes are on the crystal's structure and ground state.", "Without spin–orbit coupling, the gap in r²SCAN+rVV10 of a compound of Pb, Bi or Po can be far wider than the real one, as it is in PbTe and Bi₂Te₃.", "With spin–orbit coupling a gap in r²SCAN+rVV10 is usually too narrow, so it needn't be nearer the real one than the gap without."], "caution": "Some of these results are doubtful; see the notes after them.", "values": {"refractive_index_at_long_wavelengths": 3.18, "electronic_permittivity": 10.1, "refractive_index_at_589_nm": 4.37, "refractive_index_at_589_nm_by_polarisation": {"nearly perpendicular to the ab plane": 3.21, "along b": 4.06, "at 4° from a": 5.54}, "birefringence_at_long_wavelengths": 0.544, "birefringence_at_589_nm": 2.329, "abbe_number": null, "onset_of_direct_absorption_at_1_per_μm_eV": 1.2, "onset_above_band_gap_eV": 0.46, "onset_of_direct_absorption_at_10_per_μm_eV": 2.06, "direct_absorption_at_589_nm_per_μm": 13, "efficiency_of_an_ideal_solar_cell_0.5_μm_thick_by_direct_absorption_percent": 17.1}, "structure": {"cell": {"a": 7.747, "b": 4.304, "c": 7.738, "beta": 107.82}, "sites": [["Na", "1a", 0, 0, 0], ["Na", "1e", 0.5, 0.5, 0], ["Pb", "1f", 0, 0.5, 0.5], ["Hf", "1g", 0.5, 0, 0.5], ["Te", "2m", 0.273, 0, 0.7346], ["Te", "2n", 0.2801, 0.5, 0.2771]], "relaxed_in": "r²SCAN+rVV10", "starting_structure": "a calculated one from the Alexandria database"}, "ground_state": {"method": "r²SCAN+rVV10", "program": "dft", "energy_above_hull_meV_per_atom": 31, "magnetic_order": "none"}, "notes_on_the_results": {"notes": ["Every transition is moved up by 0.31 eV, which makes the least direct gap 0.89 eV, as in HSE06. The band gap in HSE06 is 0.74 eV, and without phonons nothing is absorbed between the two.", "The transition across r²SCAN+rVV10's least direct gap, at the zone-boundary point k = (0.5, 0, 0), is weak: its Kane energy 2|p|²/m is 0.05 eV, as a mean over polarisations. The first transition at that point whose mean Kane energy is 1 eV or more lies 1.09 eV higher.", "Direct absorption that is under 1 per μm, but can still matter in a thick piece, begins at the least direct gap of 0.89 eV.", "Some polarisation reaches 1 per μm at 1.18 eV, and at 1.93 eV all of them do, a spread of 0.75 eV. The first polarisation lies along b and the last at 18° from c, 90° apart.", "Up to 8 eV, the mean ε₂, smoothed by 0.1 eV, has peaks of 2.0 at 1.4 eV, 13 at 2.3 eV and 15 at 4.4 eV.", "Light of 589 nm lies above the direct gap, so the index there is the real part of a complex one, which we haven't tested and which can change fast with the wavelength. The mean index doesn't rise from 656 nm to 486, where it is 3.85 and 3.22, so it has no Abbe number.", "Sunlight (AM1.5G) offers 58.2 mA/cm² above the band gap of 0.74 eV, of which a film 500 nm thick on a mirror, with no reflection at its front, absorbs 41.0 by direct transitions. With only the radiative loss of a perfect absorber with that gap, a film's efficiency would be 17.1%.", "Spin–orbit coupling, which is left out, narrows the least direct gap by 0.14 eV, and may move the onsets by as much.", "The onsets share the error of HSE06's gap. In our tests on 27 semiconductors to which it gave under 1 eV, HSE06 missed the measured gap by 0.2 eV on average."]}, "run_times": {"this_property": ["HSE06 single point with band energies (8 atoms, 72 k-points, bands at 3 k-points): 35 s on 16 vCPUs (Intel Xeon).", "r²SCAN+rVV10 single point with independent-particle optics (8 atoms, 120 k-points, 60-point k-mesh for the optics, 110 bands, k·p interpolation between the k-points): 59 s on 4 vCPUs (AMD EPYC).", "r²SCAN+rVV10 single point with independent-particle optics (8 atoms, 120 k-points, 1 k-point for the optics, 19 empty bands): 28 s on 4 vCPUs (AMD EPYC).", "Together these used 15 vCPU-minutes."]}}